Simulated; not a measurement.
{"formula": "Er2CdGe2", "space_group": "P4/mbm", "property": "electron–phonon coupling and superconductivity", "method": {"name": "Harmonic phonons and their coupling to the electrons by linear response in r²SCAN, without spin–orbit coupling, and then the isotropic Eliashberg equations, with an assumed μ* of 0.13, the conventional value (arXiv:cond-mat/9604124), which we take at the phonons' root mean square energy", "program": "our DFT code", "known_error": "In our tests on 39 superconductors it gave 0.3 to 5.5 times the measured transition temperature, and typically 1.3 times, on 20 its λ was typically 1.5 times the value inferred from experiment, and a few metals that hardly superconduct, or don't, got transitions of up to 12 K, but no crystal in those tests has 4f moments."}, "notes": ["The mesh of phonons stands for a supercell 13 Å wide. The electrons' smearing of 0.4 eV, with which the phonons were calculated, can hide a weak charge-density wave. For the sums over the Fermi surface, the phonons and their coupling were interpolated onto a much denser mesh.", "With an eighth of the points on the mesh for the Fermi surface, λ comes out within 1%. The full mesh's density of states is within 3% of the converged one. The phonons' own mesh wasn't refined. At q = (0.5, 0, 0) and q = (0.5, 0, 0.5) in the reciprocal axes of the cell that is given, where a distortion would double the primitive cell, the phonons are merely interpolated, so an instability there could be missed.", "The 4f moments of Er, which would break the pairs and could remove any transition, are left out.", "A transition temperature of zero means that none was found down to 0.1 K.", "The remaining notes are on the crystal's structure and ground state.", "Er is calculated as trivalent, with its 4f electrons held in the core, so their moment and levels are left out. Its PAW file is pslibrary's, regenerated with an added f projector that was set by agreement with VASP."], "structure": {"cell": {"a": 7.218, "c": 4.142}, "sites": [["Er", "4g", 0.1781, 0.6781, 0], ["Cd", "2b", 0, 0, 0.5], ["Ge", "4h", 0.3782, 0.8782, 0.5]], "relaxed_in": "r²SCAN", "starting_structure": "a calculated one from the Materials Project"}, "values": {"electron_phonon_coupling_lambda": 0.28, "lambda_by_the_element_that_moves": {"Er": 0.1, "Cd": 0.08, "Ge": 0.11}, "three_lowest_branches_share_of_lambda_percent": 20, "most_strongly_coupled_share_of_the_zone_that_gives_half_of_lambda_percent": 29, "superconducting_temperature_without_4f_moments_K": 0.0, "superconducting_temperature_at_other_mu_star_without_4f_moments_K": {"0.10": 0, "0.16": 0}, "superconducting_temperature_anisotropic_without_4f_moments_K": 0.0, "sommerfeld_coefficient_with_phonon_enhancement_mJ_per_K2_per_mol_of_formula_units": 4.1, "states_of_both_spins_at_fermi_level_per_eV_per_atom": 0.27, "plasma_energy_eV": 3.1, "root_mean_square_fermi_speed_1e6_m_per_s": 0.54, "coupling_weighted_logarithmic_mean_phonon_energy_meV": 12, "coupling_weighted_root_mean_square_phonon_energy_meV": 15, "lambda_times_mean_square_phonon_energy_meV2": 65, "phonon_energy_below_which_half_of_lambda_lies_meV": 13, "highest_phonon_energy_meV": 31}, "ground_state": {"method": "r²SCAN", "program": "our DFT code", "energy_above_hull_meV_per_atom": 0, "magnetic_order_without_4f_moments": "none"}, "run_times": {"this_property": ["Our DFT code, r²SCAN single point, 2 runs (10 atoms): 11 s (48 k-points) and 32 s (400 k-points) on 4 vCPUs (Intel Xeon).", "Our DFT code, r²SCAN relaxation, 2 runs (10 atoms, 4 steps): 7 s (225 k-points) and 25 s (400 k-points) on 16 vCPUs.", "Our DFT code, r²SCAN DFPT electron–phonon coupling with its ground state, Boltzmann resistivity and Eliashberg equations (10 atoms, 216 k-points, 8-point q-mesh, 4,096-point fine k- and q-mesh): 37 min on 60 vCPUs (Intel Xeon).", "Together these used 37 vCPU-hours."]}}